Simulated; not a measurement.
{"formula": "SrBeF4", "space_group": "P2_1/c", "property": "refractive index and optical absorption", "method": {"name": "r²SCAN by independent particles, moved to HSE06's gap, without excitons, local fields, phonons or spin–orbit coupling", "program": "dft", "known_error": "In our tests on 54 crystals with direct gaps over 1.2 eV, it missed the refractive index measured below the gap by 3% on average, while Abbe numbers were about a quarter too high, and absorption near the edge was often only half the measured."}, "notes": ["The onsets rest on HSE06's gap, which is too narrow in such halides, and leave out excitons, which lower a real edge and so take back part of that error. In our tests on five, that gap lay from 1.5 eV under the measured edge of absorption to 0.3 above it.", "The remaining notes are on the crystal's structure and ground state.", "The gap of a halide in r²SCAN is typically 25 to 35% too narrow, by our tests."], "structure": {"cell": {"a": 5.315, "b": 8.209, "c": 8.572, "beta": 127.76}, "sites": [["Sr", "4e", 0.0357, 0.1907, 0.3334], ["Be", "4e", 0.4318, 0.5475, 0.6835], ["F", "4e", 0.2064, 0.0889, 0.6794], ["F", "4e", 0.2395, 0.6811, 0.528], ["F", "4e", 0.3036, 0.5464, 0.8047], ["F", "4e", 0.4105, 0.1221, 0.1009]], "relaxed_in": "r²SCAN", "starting_structure": "a calculated one from the Materials Project"}, "values": {"refractive_index_at_long_wavelengths": 1.43, "electronic_permittivity": 2.05, "refractive_index_at_589_nm": 1.44, "birefringence_at_long_wavelengths": 0.008, "birefringence_at_589_nm": 0.008, "abbe_number": 130, "onset_of_direct_absorption_at_1_per_μm_eV": 10.14, "onset_above_band_gap_eV": 0.15, "onset_of_direct_absorption_at_10_per_μm_eV": 10.82, "direct_absorption_at_589_nm_per_μm": 0, "efficiency_of_an_ideal_solar_cell_0.5_μm_thick_by_direct_absorption_percent": 0.0}, "ground_state": {"method": "r²SCAN", "program": "dft", "energy_above_hull_meV_per_atom": 7, "magnetic_order": "none"}, "notes_on_the_results": {"notes": ["Every transition is moved up by 1.37 eV, which makes the least direct gap 9.99 eV, as in HSE06. That is also its band gap.", "The transition across r²SCAN's least direct gap, at Γ, is allowed: its Kane energy 2|p|²/m is 1.23 eV, as a mean over polarisations.", "Some polarisation reaches 1 per μm at 10.01 eV, and at 10.32 eV all of them do, a spread of 0.30 eV. The first polarisation lies at 24° from c and the last along b, 90° apart.", "Up to 17 eV, the mean ε₂, smoothed, has a peak of 2.3 at 13.1 eV.", "The remaining notes are on the crystal's structure and ground state.", "The crystal lies 7 meV per atom above another structure of this formula, one built by analogy with a form of SrBeH₄, in space group P2_1/c too but with its atoms arranged differently."]}, "run_times": {"this_property": ["HSE06 single point with band energies (24 atoms, 24 k-points, bands at 4 k-points): 20 s on 16 vCPUs (AMD EPYC).", "r²SCAN single point with independent-particle optics, 2 runs (24 atoms, 60 k-points): 32 s (1 k-point for the optics, 78 empty bands) and 8.5 min (105 empty bands) on 4 vCPUs (AMD EPYC).", "Together these used 42 vCPU-minutes."]}}